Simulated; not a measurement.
{"step": "OSiO* → SiO* + O*", "face": "θ-CuAl₂(001)", "about": "Part of a survey of atoms and small clusters of C, B, Si and P, some with N or O, which a precursor or co-reactant might leave in the thermal atomic layer deposition of CuAl2 on itself. The slab was cut from the crystal at rev-vdW-DF2's lattice (a = 6.044, c = 4.870 Å), and is 7.1 Å thick, with its lowest 55% of atoms held and Al outermost. In rev-vdW-DF2 it had the lowest surface energy of 29 endings of 9 low-index faces that aren't polar, each in its smallest cell, at chemical potentials midway between those of the film's equilibria with its two neighbouring solids. In rev-vdW-DF2's tests of this slab with Cl, CO and an adatom, a finer k-mesh than the energies' moved an energy of adsorption by up to 0.07 eV (5.8%), a wider cell (where the site was the same) by 0.02 eV (1.8%), and more held layers by 0.10 eV (8.0%), where the percentages are of those energies' mean size. The film is taken to be this form of the crystal, though it may grow in another, or be amorphous.", "method": "Plane-wave PAW DFT in our DFT code. rev-vdW-DF2 made the structures and vibrations, from starts that learned potentials proposed, and r²SCAN+rVV10, optB88-vdW and RPBE are single points on those structures. optB88-vdW is close kin to rev-vdW-DF2, so their agreement shows little, and RPBE has no dispersion, so it binds large fragments too weakly. A star marks what is adsorbed. Each fragment is alone in its cell on a clean face, where a film that grows is crowded and rough. Energies are electronic, with no zero-point energy unless they say so. The slab is Al64Cu24, with its lowest 48 atoms held, in a cell of 1.46 nm² by 22.5 Å, with a dipole correction. Its k-mesh is 3×3 for structures and 3×3 for energies, which are extrapolated from a Gaussian smearing of 0.2 eV. Each energy had a search for lower electronic states. rev-vdW-DF2's also tested for a magnet, and the other methods have spin only where it found one. Wavenumbers are with the slab held still, so by the reduced mass the stretch of a bond to one of its atoms is too low, by up to about half where that atom is much the lighter. Reactants and products are each at their lowest found, and apart, from runs that aren't among those timed here. Atoms count as bonded within 1.22 times the sum of their covalent radii plus 0.1 Å, and hollows of different stacking aren't told apart.", "search": "The learned potential PET-MAD began 18 scans and 40 guesses with the bonds half made, and refined the lowest, which it also tried at 24 other places. Another learned potential climbed from 32 copies of the lowest tops. DFT tried 3 of the lowest paths, and a lower one may exist. Moves between sites and conformers are taken to be faster than the step. One calculator jumped between all these structures, which is the likely cause of any warning on its trajectory's energy.", "known_errors": ["Against 15 barriers of small molecules on Ru, Rh, Ir and NiAl, derived from measurements (three are those of functionals that match molecular beams, one of them RPBE), the mean absolute error was 0.41 eV (46% of the mean size) in rev-vdW-DF2, 0.50 (55%) in r²SCAN+rVV10, 0.35 (39%) in optB88-vdW and 0.16 (18%) in RPBE. On average rev-vdW-DF2 put the 7 from the gas 0.56 eV (77%) too low, the 5 splittings on the surface 0.29 eV (31%) too low and the 3 recombinations 0.28 eV (22%) too high. In rev-vdW-DF2, 29 differences between them of over 0.2 eV (0.87 on average) were 58% off, and 86% had the right sign. So rev-vdW-DF2 missed our pass mark (0.2 eV and 25%, with differences under 50% off and 85% right in sign). RPBE met it. Trends between faces are barely tested. No measured case had a halogen, a precursor or a large ligand, or was on Mo or a silicide.", "No measured case had B, Si, P, a bare cluster or a C–C scission, and the error in an energy of formation grows with each atom.", "A random 162 steps were searched again on PET-MAD alone, about three times as hard and from another seed. In rev-vdW-DF2 its top was over 0.1 eV lower (about 14% of a typical barrier) in 24, and that much higher in 11. Only 10 of the lower ones were converged saddles that lead to the products, and those were at most 0.5 eV lower.", "As a test of the program alone, VASP made r²SCAN+rVV10 single points on the same structures for 1099 steps of smaller fragments without spin. Its barriers differed from our DFT code's by a mean 0.004 eV (0.6% of their mean size), and by at most 0.03."], "outcome": "The top is a saddle that was converged on DFT's forces, with a negative curvature along its mode. DFT relaxations from its two sides gave the structures before and after it. Those could stop at 0.05 eV/Å, so either may be a shelf and no true minimum.", "top_above_the_reactants_eV": {"rev-vdW-DF2": 0.66, "r²SCAN+rVV10": 0.79, "optB88-vdW": 0.67, "RPBE": 0.61, "range": "0.18 eV, 26% of their mean size (0.13 eV without RPBE)"}, "reaction_energy_eV": {"rev-vdW-DF2": -0.17, "r²SCAN+rVV10": -0.27, "optB88-vdW": -0.08, "RPBE": -0.25, "range": "0.19 eV, 99% of their mean size (0.19 eV without RPBE)", "signs": "agree"}, "rates": {"about": "By transition-state theory, at kT/h over the highest in free energy of the top and the two sides, with no tunnelling, diffusion or count of equivalent paths. Where two fragments meet, a constant is per site, and is to be multiplied by both coverages. The adsorbate's atoms vibrate harmonically on a rigid slab, with imaginary modes and those under 50 cm⁻¹ raised to that, which understates the entropy of what is loosely bound.", "°C": [200, 300, 400], "forward": {"rev-vdW-DF2_zero_point_change_to_the_top_eV": -0.03, "rev-vdW-DF2_prefactor_over_the_top_at_300_°C_per_s": "1.2e+13", "log10_rate_constant_per_s": {"rev-vdW-DF2": [6.3, 7.5, 8.4], "r²SCAN+rVV10": [4.9, 6.4, 7.4], "optB88-vdW": [6.2, 7.4, 8.3], "RPBE": [6.9, 8.0, 8.8], "range": [2.0, 1.6, 1.4], "range_without_RPBE": [1.4, 1.1, 1.0]}}, "backward": {"rev-vdW-DF2_zero_point_change_to_the_top_eV": -0.01, "rev-vdW-DF2_prefactor_over_the_top_at_300_°C_per_s": "1.2e+13", "log10_rate_constant_per_s": {"rev-vdW-DF2": [4.4, 5.9, 7.0], "r²SCAN+rVV10": [1.9, 3.8, 5.2], "optB88-vdW": [5.2, 6.6, 7.6], "RPBE": [4.1, 5.7, 6.8], "range": [3.3, 2.8, 2.4], "range_without_RPBE": [3.3, 2.8, 2.4]}}}, "in_rev-vdW-DF2": {"apart": {"OSiO*": "O to 2 Al (×2); Si to 2 Al", "O*": "O to 3 Al", "SiO*": "O to 2 Al; Si to 4 Al and 1 Cu"}, "along_the_path": {"before": {"eV_against_the_top_on_the_structures_mesh": -0.49, "parting_O1–Si2_Å": 1.78, "bonded": "O to 2 Al; Si to 1 Al; O to 1 Al"}, "top": {"eV_against_the_top_on_the_structures_mesh": 0.0, "parting_O1–Si2_Å": 2.6, "bonded": "O to 3 Al; Si to 1 Al; O to 1 Al"}, "after": {"eV_against_the_top_on_the_structures_mesh": -0.83, "parting_O1–Si2_Å": 3.54, "bonded": "O to 3 Al; Si to 4 Al and 1 Cu; O to 1 Al"}}, "at_the_top": {"bonds_to_the_slab_Å": {"O1–Al(s)": [1.84, 1.94, 1.94], "Si2–Al(s)": [2.61], "O3–Al(s)": [1.8]}, "own_bonds_Å": {"Si2–O3": 1.62}, "bader_charge_e": -2.48, "bader_charges_e": {"O1": -1.74, "Si2": 0.89, "O3": -1.64}, "work_function_eV": {"clean": 4.06, "with_it": 4.17}, "largest_move_of_a_slab_atom_Å": 0.5, "wavenumbers_cm-1": "38i 133 160 205 306 333 410 440 881", "structure_Å": "O1 0.00 0.00 0.98; Si2 0.44 -1.99 2.59; O3 1.94 -2.17 2.02; Al(s) -1.28 1.24 0.21; Al(s) -0.76 -1.65 0.29; Al(s) 1.45 0.49 -0.03; Al(s) 2.52 -2.55 0.35"}}, "notes_on_the_results": {"doubts": ["OSiO* moves an atom of the slab by 0.97 Å, so it doesn't simply lie on the face as that was cut."]}, "run_times": ["a search for a fragment's poses with the learned potential PET-MAD (91 atoms): 408 s on 16 vCPUs (Intel Xeon).", "a search for a step's saddles with the learned potential PET-MAD (91 atoms): 697 s on 16 vCPUs (Intel Xeon).", "rev-vdW-DF2 search for a saddle and its ends in our DFT code, with the learned potential PET-MAD choosing the steps, 2 runs (91 atoms): 728 to 1,188 s each on 16 vCPUs (Intel Xeon).", "rev-vdW-DF2 relaxation of a slab in our DFT code (88 atoms): 45 s on 16 vCPUs (AMD EPYC).", "rev-vdW-DF2 single point on a slab in our DFT code, with a search for lower electronic states, 3 runs (88 to 91 atoms): 23 to 221 s each on 16 vCPUs (AMD EPYC).", "r²SCAN+rVV10 single point on a slab in our DFT code, with a search for lower electronic states, 2 runs (88 to 91 atoms): 96 to 130 s each on 16 vCPUs (AMD EPYC).", "optB88-vdW single point on a slab in our DFT code, with a search for lower electronic states, 2 runs (88 to 91 atoms): 29 to 62 s each on 16 vCPUs (AMD EPYC, Intel Xeon).", "RPBE single point on a slab in our DFT code, with a search for lower electronic states, 2 runs (88 to 91 atoms): 28 to 35 s each on 16 vCPUs (AMD EPYC).", "searches for saddles and their ends with a learned potential, and not DFT (91 atoms): 22 s on one shared H100.", "rev-vdW-DF2 force constants of an adsorbate by finite differences in our DFT code (91 atoms): 760 s on 16 vCPUs (AMD EPYC)."]}